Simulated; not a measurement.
{"material": "Sn(100) on HfSi(210) (FeB structure)", "family": "metal films on silicides and a germanide", "design": {"metal": "Sn(100)", "substrate": "HfSi(210)"}, "interface": "Sn(100) on HfSi(210) (FeB structure)", "metal_structure": "β-tin", "model": "A clean film on a clean face, at 0 K. It is strained to a common cell with at least six of its atoms to a layer, and never to a smaller one or a multiple of that, even where the two lattices match, so it usually meets the face at many different sites. The work of adhesion is the work to part them, or twice the metal's surface energy if that is less. The contact angle follows from it by the Young–Dupré equation.", "method": "r²SCAN+rVV10 with PAW at 450 eV, in the DFT code. The learned potential PET-MAD searched for the face's reconstruction and the film's placing, and DFT relaxed the lowest that it found, with the ceramic's lower half held and the film's outer layers rigid. There is no dipole correction. Each material's crystal and surface energy, and an insulator's band edges, were calculated once beforehand, and aren't among this design's timed runs.", "check_against_measurements": {"summary": "No measurement of wetting was found for these crystals, so the values are unchecked. On insulating oxides and halides, the same method's changes were 0.73 J/m² off, against 0.84 for predicting none.", "properties": {}}, "warnings": ["To fit the cell, the film is strained by over 7% in one direction, far more than a thick film would hold. The work to part is that strained film's, while the metal's surface energy, which sets the contact angle and caps the work of adhesion, is the unstrained one."], "caution": "Some of these results are doubtful; see the notes after them.", "work_of_adhesion_J_per_m2": 1.19, "work_to_part_J_per_m2": 1.54, "work_to_part_before_sides_relax_J_per_m2": 1.75, "work_to_part_by_PET_MAD_J_per_m2": 1.34, "given_back_as_sides_relax_J_per_m2": {"film": 0.07, "ceramic": 0.14}, "contact_angle_degrees": 0, "metal_surface_energy_J_per_m2": 0.59, "ceramic_surface_energy_mean_of_both_faces_J_per_m2": 1.83, "first_layer_above_highest_ceramic_atom_angstrom": 2.35, "first_layer_to_nearest_ceramic_atom": {"Sn–Si": {"least_angstrom": 2.71, "mean_angstrom": 3.04, "film_atoms": 12, "film_atoms_near_the_least": 4, "near_means_within_angstrom": 0.35}, "Sn–Hf": {"least_angstrom": 2.97, "mean_angstrom": 3.15, "film_atoms": 12, "film_atoms_near_the_least": 10, "near_means_within_angstrom": 0.35}}, "in_the_top_angstrom_of_a_cell_of_the_bare_face": "4 Si and 4 Hf", "area_angstrom2": 106.2, "film_principal_strains": [0.0299, -0.0719], "angle_as_laid_between_film_shortest_in_plane_bond_and_face_shortest_repeat_degrees": 47.3, "k_mesh": [3, 3, 1], "crystals": ["HfSi is indexed in Pnma, with a = 6.851 Å, b = 3.763 Å, c = 5.215 Å, as DFT relaxed it. It started from the Crystallography Open Database's entry 1538648, which PET-MAD relaxed first."], "structure_relaxed_by_PET_MAD": {"cell_angstrom": [[0.0, -10.43, 0.0], [10.178, -5.215, 0.0], [0.0, 0.0, 30.891]], "elements": ["Si", "Si", "Si", "Si", "Hf", "Hf", "Hf", "Hf", "Hf", "Hf", "Hf", "Hf", "Si", "Si", "Si", "Si", "Si", "Si", "Si", "Si", "Hf", "Hf", "Hf", "Hf", "Hf", "Hf", "Hf", "Hf", "Si", "Si", "Si", "Si", "Si", "Si", "Si", "Si", "Hf", "Hf", "Hf", "Hf", "Hf", "Hf", "Hf", "Hf", "Si", "Si", "Si", "Si", "Si", "Si", "Si", "Si", "Hf", "Hf", "Hf", "Hf", "Hf", "Hf", "Hf", "Hf", "Si", "Si", "Si", "Si", "Sn", "Sn", "Sn", "Sn", "Sn", "Sn", "Sn", "Sn", "Sn", "Sn", "Sn", "Sn", "Sn", "Sn", "Sn", "Sn", "Sn", "Sn", "Sn", "Sn", "Sn", "Sn", "Sn", "Sn", "Sn", "Sn", "Sn", "Sn", "Sn", "Sn", "Sn", "Sn", "Sn", "Sn", "Sn", "Sn", "Sn", "Sn", "Sn", "Sn", "Sn", "Sn", "Sn", "Sn", "Sn", "Sn", "Sn", "Sn"], "positions_angstrom": [[6.89, -8.584, 5.501], [6.89, -13.799, 5.501], [1.8, -9.671, 5.5], [1.8, -4.456, 5.5], [9.524, -8.462, 5.914], [9.524, -13.677, 5.914], [4.435, -9.792, 5.914], [4.435, -4.577, 5.914], [7.482, -5.88, 6.354], [7.482, -11.096, 6.354], [2.393, -7.159, 6.354], [2.393, -1.943, 6.354], [5.085, -7.131, 6.201], [5.085, -12.346, 6.201], [10.174, -11.123, 6.202], [10.174, -5.908, 6.202], [4.11, -8.504, 8.158], [4.11, -3.289, 8.158], [9.199, -9.75, 8.158], [9.199, -14.965, 8.158], [1.706, -9.784, 8.307], [1.706, -4.568, 8.307], [6.794, -8.47, 8.307], [6.794, -13.685, 8.307], [4.725, -5.871, 8.819], [4.725, -11.087, 8.819], [9.814, -7.167, 8.819], [9.814, -12.382, 8.819], [2.327, -7.097, 8.979], [2.327, -1.881, 8.979], [7.416, -5.942, 8.979], [7.416, -11.157, 8.979], [1.383, -8.534, 10.689], [1.382, -3.317, 10.694], [6.471, -9.714, 10.692], [6.471, -4.498, 10.686], [9.163, -9.79, 10.854], [9.164, -15.008, 10.851], [4.078, -8.454, 10.851], [4.077, -3.237, 10.854], [2.03, -5.848, 11.339], [2.033, -11.062, 11.339], [7.121, -7.184, 11.343], [7.122, -12.399, 11.34], [9.809, -7.125, 11.532], [9.809, -12.343, 11.523], [4.718, -5.9, 11.525], [4.72, -11.118, 11.534], [8.867, -8.523, 13.305], [8.863, -13.742, 13.29], [3.778, -9.711, 13.297], [3.77, -4.499, 13.295], [6.462, -9.754, 13.407], [6.458, -4.543, 13.387], [1.372, -8.485, 13.395], [1.368, -3.266, 13.409], [9.512, -5.849, 13.894], [9.509, -11.075, 13.875], [4.426, -7.164, 13.881], [4.427, -12.389, 13.904], [7.094, -7.088, 14.034], [7.093, -12.306, 14.028], [2.0, -5.934, 14.034], [2.006, -11.147, 14.029], [6.226, -18.335, 16.478], [1.109, -15.532, 16.476], [7.903, -15.552, 16.368], [2.828, -13.132, 16.374], [4.592, -20.854, 16.275], [9.715, -23.474, 16.236], [9.747, -18.152, 16.294], [4.702, -15.561, 16.206], [11.424, -15.51, 16.493], [6.325, -13.028, 16.52], [7.975, -20.705, 16.368], [2.844, -18.22, 16.374], [8.176, -20.639, 19.409], [3.078, -18.027, 19.401], [9.892, -18.018, 19.38], [4.79, -15.461, 19.353], [6.498, -12.832, 19.558], [1.398, -10.194, 19.546], [6.186, -18.348, 19.537], [11.29, -20.926, 19.535], [7.919, -15.731, 19.412], [2.84, -13.116, 19.414], [4.525, -20.965, 19.38], [9.612, -23.514, 19.37], [6.556, -17.852, 22.457], [1.467, -15.245, 22.457], [8.253, -15.245, 22.457], [3.164, -12.637, 22.457], [4.86, -20.46, 22.457], [9.949, -23.068, 22.457], [9.525, -18.504, 22.457], [4.436, -15.896, 22.457], [11.221, -15.896, 22.457], [6.132, -13.289, 22.457], [7.829, -21.112, 22.457], [2.74, -18.504, 22.457], [8.253, -20.46, 25.391], [3.164, -17.852, 25.391], [9.949, -17.852, 25.391], [4.86, -15.245, 25.391], [6.556, -12.637, 25.391], [1.467, -10.029, 25.391], [6.132, -18.504, 25.391], [11.221, -21.112, 25.391], [7.829, -15.897, 25.391], [2.74, -13.289, 25.391], [4.436, -21.112, 25.391], [9.525, -23.719, 25.391]]}, "structure_relaxed_by_DFT": {"cell_angstrom": [[0.0, -10.43, 0.0], [10.178, -5.215, 0.0], [0.0, 0.0, 30.891]], "elements": ["Si", "Si", "Si", "Si", "Hf", "Hf", "Hf", "Hf", "Hf", "Hf", "Hf", "Hf", "Si", "Si", "Si", "Si", "Si", "Si", "Si", "Si", "Hf", "Hf", "Hf", "Hf", "Hf", "Hf", "Hf", "Hf", "Si", "Si", "Si", "Si", "Si", "Si", "Si", "Si", "Hf", "Hf", "Hf", "Hf", "Hf", "Hf", "Hf", "Hf", "Si", "Si", "Si", "Si", "Si", "Si", "Si", "Si", "Hf", "Hf", "Hf", "Hf", "Hf", "Hf", "Hf", "Hf", "Si", "Si", "Si", "Si", "Sn", "Sn", "Sn", "Sn", "Sn", "Sn", "Sn", "Sn", "Sn", "Sn", "Sn", "Sn", "Sn", "Sn", "Sn", "Sn", "Sn", "Sn", "Sn", "Sn", "Sn", "Sn", "Sn", "Sn", "Sn", "Sn", "Sn", "Sn", "Sn", "Sn", "Sn", "Sn", "Sn", "Sn", "Sn", "Sn", "Sn", "Sn", "Sn", "Sn", "Sn", "Sn", "Sn", "Sn", "Sn", "Sn", "Sn", "Sn"], "positions_angstrom": [[6.89, -8.584, 5.501], [6.89, -13.799, 5.501], [1.8, -9.671, 5.5], [1.8, -4.456, 5.5], [9.524, -8.462, 5.914], [9.524, -13.677, 5.914], [4.435, -9.792, 5.914], [4.435, -4.577, 5.914], [7.482, -5.88, 6.354], [7.482, -11.096, 6.354], [2.393, -7.159, 6.354], [2.393, -1.943, 6.354], [5.085, -7.131, 6.201], [5.085, -12.346, 6.201], [10.174, -11.123, 6.202], [10.174, -5.908, 6.202], [4.11, -8.504, 8.158], [4.11, -3.289, 8.158], [9.199, -9.75, 8.158], [9.199, -14.965, 8.158], [1.706, -9.784, 8.307], [1.706, -4.568, 8.307], [6.794, -8.47, 8.307], [6.794, -13.685, 8.307], [4.725, -5.871, 8.819], [4.725, -11.087, 8.819], [9.814, -7.167, 8.819], [9.814, -12.382, 8.819], [2.327, -7.097, 8.979], [2.327, -1.881, 8.979], [7.416, -5.942, 8.979], [7.416, -11.157, 8.979], [1.329, -8.541, 10.673], [1.326, -3.322, 10.677], [6.417, -9.713, 10.676], [6.415, -4.496, 10.667], [9.106, -9.773, 10.867], [9.106, -14.991, 10.862], [4.019, -8.476, 10.86], [4.014, -3.259, 10.867], [1.954, -5.852, 11.321], [1.959, -11.066, 11.322], [7.045, -7.184, 11.321], [7.046, -12.401, 11.317], [9.734, -7.115, 11.528], [9.736, -12.333, 11.517], [4.644, -5.916, 11.515], [4.648, -11.136, 11.528], [8.782, -8.527, 13.324], [8.77, -13.745, 13.295], [3.692, -9.713, 13.306], [3.68, -4.502, 13.302], [6.377, -9.769, 13.355], [6.368, -4.56, 13.336], [1.281, -8.478, 13.353], [1.283, -3.255, 13.364], [9.42, -5.859, 13.879], [9.417, -11.094, 13.861], [4.334, -7.151, 13.855], [4.336, -12.383, 13.892], [7.004, -7.101, 14.024], [7.002, -12.319, 14.014], [1.911, -5.929, 14.027], [1.921, -11.14, 14.019], [6.168, -18.332, 16.487], [1.058, -15.582, 16.496], [7.851, -15.555, 16.34], [2.808, -13.209, 16.349], [4.599, -20.892, 16.296], [9.726, -23.524, 16.226], [9.808, -18.107, 16.314], [4.781, -15.513, 16.183], [11.466, -15.514, 16.519], [6.373, -12.938, 16.573], [7.979, -20.632, 16.341], [2.847, -18.195, 16.351], [8.178, -20.647, 19.371], [3.096, -18.015, 19.371], [9.902, -18.014, 19.381], [4.805, -15.462, 19.339], [6.507, -12.824, 19.588], [1.412, -10.198, 19.559], [6.194, -18.338, 19.532], [11.278, -20.937, 19.547], [7.938, -15.738, 19.381], [2.846, -13.114, 19.383], [4.536, -20.972, 19.379], [9.629, -23.521, 19.346], [6.561, -17.86, 22.458], [1.472, -15.253, 22.458], [8.257, -15.253, 22.458], [3.168, -12.645, 22.458], [4.864, -20.468, 22.458], [9.953, -23.076, 22.458], [9.529, -18.512, 22.458], [4.44, -15.905, 22.458], [11.226, -15.905, 22.458], [6.136, -13.297, 22.458], [7.833, -21.12, 22.458], [2.744, -18.512, 22.458], [8.257, -20.468, 25.392], [3.168, -17.86, 25.392], [9.953, -17.86, 25.392], [4.864, -15.253, 25.392], [6.561, -12.645, 25.392], [1.472, -10.038, 25.392], [6.137, -18.512, 25.392], [11.226, -21.12, 25.392], [7.833, -15.905, 25.392], [2.744, -13.297, 25.392], [4.44, -21.12, 25.392], [9.529, -23.728, 25.392]]}, "work_of_adhesion_is_capped": "The calculated work to part is larger than the metal's own work of cohesion, so the work of adhesion is the latter. The work to part is the interface's, and a margin of under about 0.1 J/m² doesn't settle which would break first.", "notes_on_the_results": {"warnings": ["The first layer's atoms have moved sideways against one another by 0.5 Å in rms, so that layer has turned or rearranged under the rest of the film, and the results are for that structure. In PET-MAD this placing takes 1.34 J/m² to part, against a median of 1.33 for all 16."]}, "run_times": ["search of a film's placings with PET-MAD (112 atoms): 53 s on 16 vCPUs (Intel Xeon).", "r²SCAN+rVV10 relaxation of a slab, 5 runs (48 to 112 atoms): 99 to 256 s each on 16 vCPUs (AMD EPYC, Intel Xeon)."]}